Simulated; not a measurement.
{"formula": "CsUPuO6", "space_group": "Imma", "property": "electric field gradients and quadrupole couplings", "method": {"name": "r²SCAN+U (U = 1 eV on uranium and 1 eV on Pu)", "program": "dft", "known_error": "In our tests on 74 crystals, none a known magnet or with a U, 83 quadrupole couplings lay typically 10% from the measured ones, but small ones can be far off, and in four salts with nearly degenerate d orbitals Fe's Mössbauer splittings were mostly 1.6 to 3 times too large."}, "notes": ["The gradients are for atoms at rest. Vzz is the tensor's principal value of largest size. A coupling is the size of eQVzz/h, for the isotope's tabulated quadrupole moment Q (Stone, IAEA, INDC(NDS)-0833, 2021). A site's number counts its element's sites in the structure's order.", "Spin–orbit coupling is left out, which can move the gradients at and beside U and Pu. In our tests it moved some heavy elements' by next to nothing, and Bi's in Bi₂Se₃ by over half.", "The remaining notes are on the crystal's structure and ground state.", "In our tests on UO₂, CeO₂ and CeF₃, the gap in r²SCAN+U was about 1 to 3 eV too narrow (against the measured gaps in Chen and Kaltsoyannis, J. Phys. Chem. C 126, 11426, 2022; Lukens et al., Chemical Science, 2023; and Itoh et al., Journal of Luminescence, 2009).", "With spin–orbit coupling a gap in r²SCAN+U is usually too narrow, so it needn't be nearer the real one than the gap without.", "r²SCAN+U can choose the wrong magnetic order, or give one to a crystal that really has none."], "caution": "Some of these results are doubtful; see the notes after them.", "structure": {"cell": {"a": 7.8, "b": 7.983, "c": 11.167}, "sites": [["Cs", "4e", 0, 0.25, 0.6206], ["U", "4a", 0, 0, 0], ["Pu", "4c", 0.25, 0.25, 0.25], ["O", "4e", 0, 0.25, 0.3182], ["O", "4e", 0, 0.25, 0.9368], ["O", "16j", 0.1879, 0.0572, 0.1227]], "relaxed_in": "r²SCAN+U (U = 1 eV on uranium and 1 eV on Pu)", "starting_structure": "a calculated one from the Alexandria database"}, "values": {"sites": {"Cs": {"Vzz_1e21_V_per_m2": -0.24, "asymmetry": 0.68, "isotope": "133Cs", "quadrupole_coupling_size_MHz": 0.02, "highest_NQR_line_MHz": 0.004}, "U": {"Vzz_1e21_V_per_m2": null}, "Pu": {"Vzz_1e21_V_per_m2": null}, "O1": {"Vzz_1e21_V_per_m2": 4.17, "asymmetry": 0.65, "Vzz_axis": "along a", "isotope": "17O", "quadrupole_coupling_size_MHz": 2.58, "highest_NQR_line_MHz": 0.723}, "O2": {"Vzz_1e21_V_per_m2": 2.46, "asymmetry": 0.45, "Vzz_axis": "at 14° to its shortest bond (to U)", "isotope": "17O", "quadrupole_coupling_size_MHz": 1.52, "highest_NQR_line_MHz": 0.439}, "O3": {"Vzz_1e21_V_per_m2": 3.56, "asymmetry": 0.46, "isotope": "17O", "quadrupole_coupling_size_MHz": 2.2, "highest_NQR_line_MHz": 0.636}}}, "ground_state": {"method": "r²SCAN+U", "program": "dft", "energy_above_hull_meV_per_atom": 52, "magnetic_order": "ferromagnetic", "kind_of_order_is_decided_in_this_method": false}, "notes_on_the_results": {"notes": ["In 10²¹ V/m², Vzz comes out as −4.64 (asymmetry 0.88) at U and +11.5 (asymmetry 0.89) at Pu. That isn't given as a value, since the f shell may be partly filled, and this calculation can't be relied on for which of its orbitals are filled.", "By Löwdin's projections, O1's p orbital along the axis of Vzz holds 1.48 electrons, and the two across it 1.62 each on average; O2's p orbital along the axis of Vzz holds 1.49 electrons, and the two across it 1.61 each on average; O3's p orbital along the axis of Vzz holds 1.48 electrons, and the two across it 1.62 each on average. These counts move charge from anions to cations, so they compare only between sites with like neighbours, and to about 0.03 electron. In our tests an imbalance of under 0.2 electron followed the gradient poorly.", "The gradients are those of the magnetic state, whose order, uneven filling of the orbitals or slight distortion can give a site a gradient or an asymmetry that the structure's symmetry forbids. Where it makes a site's atoms differ, the largest is given. Vzz runs from +3.21 to +3.56 at O3 and from −4.64 to −3.53 at U. An NQR line leaves out the hyperfine field of that order, which would split it.", "Where the asymmetry is near 1, Vzz's sign and axis say little.", "The remaining notes are on the crystal's structure and ground state.", "The ground state's moments on plutonium are the spins alone, without the orbital moments that spin–orbit coupling brings. The real moments on plutonium, and their order, may be quite different, or they may vanish.", "The magnetic order is undecided, since the lowest states are too close to rank with confidence.", "The gap depends on the order: in r²SCAN+U and on the same k-points, another state, with opposed spins and no net moment, has a gap that is 0.07 eV wider.", "An order of the f orbitals shifts atoms by up to 0.08 Å, which is averaged out in the structure that is given.", "The electrons with a U may settle in several states, and this is the lowest that a search found in this cell."]}, "run_times": {"this_property": ["r²SCAN+U single point with electric field gradients (18 atoms, 120 k-points, spin-polarised): 1.9 min on 16 vCPUs (Intel Xeon).", "r²SCAN+U single point (18 atoms, 120 k-points, spin-polarised): 51 s on 16 vCPUs (AMD EPYC).", "Together these used 45 vCPU-minutes."]}}